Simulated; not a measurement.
{"material": "amorphous Si₆₃Al₃₇ oxide", "family": "silicate glasses and oxynitrides", "design": {"base": "Si", "second": "Al", "second_percent": 37, "third": null, "third_percent": 0, "fourth": null, "fourth_percent": 0, "nitrogen": 0}, "nominal_atomic_percent": {"Al": 13.14, "O": 64.48, "Si": 22.38}, "method": "One cell of this glass, which learned potentials quenched from the melt and DFT then relaxed. One cell's values scatter about the glass's. Springs kept the hot anions from pairing. So fast a quench leaves more disorder than a real glass has, and the composition may really crystallise or unmix. VASP then calculated the cells in r²SCAN+rVV10 at one k-point, without spin. A cell counts as relaxed if no force is over 0.15 eV/Å. A learned potential proposes how the ions follow a strain or a field, and directions in which it slides are pinned. That can leave one cell's modulus a fifth too high. The moduli are Voigt's averages, an upper bound. Neighbours are counted within 1.32 times the cation's usual distance to its three nearest anions, and their means are over the cations. The mean bond length averages each kind of bond's median. The formation energy is from the elements' crystals and molecules, whose runs had their own cutoff and k-meshes, with no correction. The electrons' responses are plain r²SCAN's. The spectrum is of independent electrons on a finer mesh, with the empty bands raised by HSE06's shift. Tauc's line is fitted where α is 30,000 to 200,000 per cm, and no gap is given where it ends well below the cells' lowest transitions. The index is at 633 nm, from ε∞ in a finite field, with that spectrum's dispersion.", "check_against_measurements": {"summary": "Against measurements on dense films and bulk glasses of oxides and oxynitrides, this method's mean error, and its root-mean-square error in a change, were: density 1% low and 5% (45 cases); Young's modulus 18% low and 21% (29 cases); index 1% high and 3% (34 cases); dielectric constant κ 3% low and 37% (76 cases); Tauc gap 13% low and 23% (31 cases, and 1 with no value). Over amorphous materials of all sorts, they were 1% high and 2% for 50 bond lengths, and 1% high and 13% for 53 coordination numbers. No formation energy or thermal conductivity was compared.", "properties": {"density": {"bar": "met", "least_change_taken_as_resolved": "12%"}, "Young's modulus": {"bar": "missed, with an error in a change of 21% (23% among films), against a bar of 11% and 64% for predicting no change", "least_change_taken_as_resolved": "26%"}, "refractive index": {"bar": "missed, with an error in a change of 4.1% among films, against a bar of 3.5% and 19% for predicting no change", "least_change_taken_as_resolved": "7%"}, "dielectric constant κ": {"bar": "missed, with an error in a change of 37% (45% among films), against a bar of 15% and 90% for predicting no change", "least_change_taken_as_resolved": "45%"}, "Tauc gap": {"bar": "missed, with an error in a change of 23%, against a bar of 9% and 39% for predicting no change", "least_change_taken_as_resolved": "26%"}, "mean bond length": {"bar": "missed, with an error in a change of 2.7% among films, against a bar of 2% and 22% for predicting no change", "least_change_taken_as_resolved": "4%"}, "mean coordination number": {"bar": "missed, with an error in a change of 13% (15% among films), against a bar of 10% and 69% for predicting no change", "least_change_taken_as_resolved": "17%"}}}, "atoms_in_the_cell": {"Al": 14, "O": 67, "Si": 23}, "density_g_per_cm3": 2.241, "youngs_modulus_gpa": 68.135, "mean_coordination": 4.027, "mean_bond_length_angstrom": 1.671, "formation_energy_ev_per_atom": -3.007, "bulk_modulus_gpa": 46.331, "shear_modulus_gpa": 27.148, "failures": [], "structure_from_the_learned_potential": {"cubic_cell_side_angstrom": 11.591, "positions_angstrom": {"Al": [[6.975, 0.335, 3.154], [4.793, 2.036, 7.924], [0.188, 11.076, 8.834], [7.331, 5.003, 7.411], [3.483, 7.203, 3.904], [3.052, 6.789, 7.144], [4.493, 11.582, 5.631], [6.918, 0.775, 5.824], [0.034, 1.484, 3.12], [1.741, 1.393, 7.985], [0.419, 11.175, 5.613], [11.562, 2.659, 5.963], [2.679, 0.995, 10.384], [4.88, 9.758, 2.498]], "O": [[6.426, 9.972, 11.401], [1.466, 10.075, 4.823], [2.687, 2.198, 0.008], [1.388, 10.04, 0.556], [8.282, 1.433, 8.792], [10.272, 2.977, 9.685], [10.227, 4.199, 0.433], [5.903, 11.515, 4.582], [2.544, 5.292, 6.44], [2.58, 6.658, 2.555], [5.721, 11.397, 1.883], [10.866, 8.446, 0.417], [4.962, 6.492, 4.31], [2.271, 6.861, 8.709], [1.537, 2.79, 6.907], [8.322, 0.17, 4.382], [6.65, 5.754, 8.751], [9.671, 1.682, 0.351], [8.382, 9.142, 4.712], [10.88, 2.966, 2.819], [10.427, 10.512, 5.668], [3.361, 0.894, 4.683], [5.932, 2.595, 9.091], [6.95, 2.473, 5.584], [8.571, 3.912, 7.813], [10.408, 10.882, 11.58], [8.803, 8.639, 2.103], [4.537, 6.607, 10.081], [3.721, 10.181, 6.213], [2.66, 3.399, 4.652], [6.422, 9.185, 2.969], [8.083, 11.211, 6.73], [3.963, 2.558, 2.462], [0.297, 9.686, 9.806], [3.433, 11.174, 10.917], [3.896, 9.373, 1.186], [10.665, 0.243, 2.402], [3.332, 1.464, 8.744], [6.369, 8.292, 9.273], [10.133, 11.24, 8.422], [1.018, 11.532, 7.259], [4.727, 7.118, 7.491], [2.379, 6.305, 11.428], [9.276, 6.467, 0.739], [7.002, 5.679, 5.922], [4.168, 3.236, 6.868], [3.752, 9.076, 3.778], [7.972, 3.212, 10.749], [10.45, 2.135, 7.194], [2.706, 7.754, 5.551], [7.498, 6.874, 3.663], [5.457, 0.721, 6.946], [1.76, 1.831, 2.63], [6.416, 4.421, 3.745], [11.209, 4.114, 5.148], [1.062, 0.885, 9.567], [2.919, 8.671, 10.452], [8.828, 3.576, 4.347], [7.728, 10.467, 9.261], [8.138, 11.462, 1.423], [10.077, 5.38, 2.953], [6.652, 0.953, 11.057], [0.252, 1.232, 4.882], [8.463, 8.514, 10.959], [7.089, 2.039, 2.956], [2.175, 4.287, 1.501], [0.303, 6.053, 1.291]], "Si": [[8.599, 11.381, 8.318], [10.268, 4.043, 3.833], [7.301, 3.123, 4.119], [8.921, 10.548, 5.264], [9.487, 2.731, 8.296], [2.975, 7.088, 10.139], [10.402, 5.506, 1.375], [6.691, 11.355, 0.56], [1.905, 5.888, 1.318], [3.051, 2.127, 3.753], [9.765, 0.265, 1.09], [7.768, 8.42, 3.352], [5.549, 6.924, 8.856], [9.32, 8.062, 0.67], [2.845, 9.361, 5.161], [2.811, 3.772, 6.235], [9.562, 3.067, 11.159], [2.933, 9.802, 11.588], [11.584, 9.74, 11.379], [7.237, 9.223, 10.205], [7.099, 2.087, 10.008], [6.435, 5.891, 4.431], [2.674, 2.792, 1.453]]}}, "structure_relaxed_by_dft": {"cubic_cell_side_angstrom": 11.58, "positions_angstrom": {"Al": [[6.965, 0.323, 3.144], [4.795, 2.035, 7.909], [0.19, 11.062, 8.826], [7.312, 4.979, 7.391], [3.485, 7.206, 3.902], [3.033, 6.789, 7.133], [4.498, 11.563, 5.635], [6.918, 0.777, 5.808], [0.04, 1.485, 3.111], [1.748, 1.384, 7.976], [0.424, 11.17, 5.601], [11.551, 2.654, 5.955], [2.689, 0.998, 10.368], [4.882, 9.768, 2.505]], "O": [[6.403, 9.958, 11.392], [1.469, 10.066, 4.811], [2.695, 2.202, 0.001], [1.391, 10.052, 0.555], [8.263, 1.43, 8.785], [10.26, 2.952, 9.676], [10.213, 4.191, 0.434], [5.893, 11.499, 4.574], [2.532, 5.283, 6.446], [2.579, 6.665, 2.556], [5.691, 11.401, 1.878], [10.872, 8.432, 0.422], [4.95, 6.474, 4.314], [2.246, 6.892, 8.694], [1.538, 2.774, 6.893], [8.306, 0.174, 4.383], [6.616, 5.719, 8.728], [9.649, 1.671, 0.351], [8.379, 9.136, 4.716], [10.902, 2.98, 2.807], [10.425, 10.51, 5.662], [3.359, 0.881, 4.681], [5.921, 2.6, 9.081], [6.926, 2.478, 5.569], [8.546, 3.891, 7.802], [10.393, 10.865, 11.578], [8.809, 8.64, 2.103], [4.504, 6.581, 10.062], [3.717, 10.168, 6.226], [2.656, 3.393, 4.639], [6.44, 9.225, 2.96], [8.085, 11.206, 6.726], [3.976, 2.545, 2.464], [0.301, 9.667, 9.794], [3.453, 11.178, 10.921], [3.889, 9.369, 1.207], [10.645, 0.247, 2.412], [3.337, 1.461, 8.73], [6.359, 8.258, 9.284], [10.122, 11.242, 8.44], [1.013, 11.519, 7.249], [4.706, 7.118, 7.484], [2.344, 6.322, 11.418], [9.264, 6.464, 0.734], [7.009, 5.671, 5.904], [4.165, 3.222, 6.843], [3.771, 9.076, 3.79], [7.961, 3.217, 10.74], [10.438, 2.122, 7.178], [2.708, 7.746, 5.543], [7.474, 6.885, 3.642], [5.466, 0.72, 6.939], [1.765, 1.828, 2.62], [6.436, 4.425, 3.712], [11.208, 4.113, 5.143], [1.071, 0.874, 9.559], [2.934, 8.678, 10.449], [8.835, 3.529, 4.343], [7.71, 10.448, 9.247], [8.116, 11.442, 1.429], [10.029, 5.373, 2.956], [6.654, 0.949, 11.043], [0.263, 1.233, 4.871], [8.463, 8.526, 10.954], [7.079, 2.027, 2.942], [2.204, 4.292, 1.503], [0.297, 6.027, 1.323]], "Si": [[8.588, 11.37, 8.32], [10.262, 4.036, 3.831], [7.297, 3.114, 4.101], [8.916, 10.545, 5.267], [9.475, 2.718, 8.284], [2.953, 7.096, 10.129], [10.377, 5.494, 1.382], [6.666, 11.343, 0.559], [1.9, 5.887, 1.323], [3.054, 2.116, 3.748], [9.742, 0.258, 1.098], [7.769, 8.428, 3.349], [5.53, 6.903, 8.847], [9.321, 8.058, 0.67], [2.848, 9.356, 5.163], [2.803, 3.762, 6.224], [9.55, 3.058, 11.149], [2.942, 9.807, 0.007], [11.577, 9.731, 11.369], [7.221, 9.21, 10.2], [7.087, 2.094, 10.0], [6.433, 5.887, 4.415], [2.691, 2.792, 1.45]]}}, "run_times": ["melt and quench on the learned potential PET-MAD-S 1.6 (with VASP's single points, to correct its pressure), 5 runs (96 to 104 atoms): 5,794 to 7,646 s each on 4 vCPUs (AMD EPYC).", "r²SCAN+rVV10 relaxation in VASP, 6 runs (96 to 104 atoms): 206 to 444 s each on 16 vCPUs (AMD EPYC, Intel Xeon).", "r²SCAN response to a field in VASP, 4 runs (96 to 104 atoms): 847 to 1,836 s each on 16 vCPUs (AMD EPYC, Intel Xeon).", "r²SCAN+rVV10 force constants in VASP, 4 runs (96 to 104 atoms): 423 to 668 s each on 16 vCPUs (AMD EPYC, Intel Xeon).", "r²SCAN+rVV10 elastic constants in VASP, 6 runs (96 to 104 atoms): 647 to 1,533 s each on 16 vCPUs (AMD EPYC, Intel Xeon).", "HSE06 levels in VASP, 4 runs (96 to 104 atoms): 106 to 157 s each on 16 vCPUs (AMD EPYC, Intel Xeon).", "r²SCAN optical spectrum in VASP, 4 runs (96 to 104 atoms): 312 to 807 s each on 16 vCPUs (AMD EPYC, Intel Xeon).", "r²SCAN response to a field in VASP (again, by damped steps, as the Born charges had missed their sum rule), 2 runs (96 to 101 atoms): 926 to 1,454 s each on 16 vCPUs (AMD EPYC, Intel Xeon).", "melt and quench on the learned potential PET-MAD-S 1.6 (101 atoms): 3,654 s on 4 vCPUs (Intel Xeon)."]}